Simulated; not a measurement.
{"formula": "CrNi4Ru", "space_group": "C2/m", "property": "relaxed structure and formation energy", "method": {"name": "r²SCAN", "program": "dft", "known_error": "On magnetic metals in our tests, it missed measured formation enthalpies by 0.08 eV per atom and volumes by 2% on average. Its competing phases and elements may have used any of our builds. Put on one zero, their energies agreed within 0.13 meV per atom in nine of ten, but about one magnetic run in fifty ended in another state."}, "notes": ["A learned potential took the relaxation's first steps, and DFT finished it. No distortion of lower symmetry was looked for, except any that an order of spins or orbitals brings, so the crystal may be unstable against one.", "The hull is built from a list of measured and predicted phases of these elements, in the same method. Most of those were relaxed by a learned potential and then loosely by DFT, which in a few left the potential's cell as it was.", "In our tests the cohesive energies of 22 transition metals missed by 0.4 eV per atom on average, and a compound carries its elements' errors in proportion.", "The states at the Fermi level are averaged over about 0.1 eV.", "A label such as Ni1 counts that element's sites, in the structure's order.", "The formation energy is relative to antiferromagnetic bcc Cr, ferromagnetic fcc Ni and hcp Ru.", "Our list of phases has no other structure of this formula, so none was compared.", "r²SCAN puts the magnetic metals Cr, Fe and Co too low in energy beside many of their compounds, so one that has been made can seem unstable, most of all where that element is among its competing phases. In our tests, the formation energies of CoSb, Co₂P, Zr₂Co, HfCo₂, FeGe, FeSi and Cr₃Si lay about 0.1 to 0.2 eV per atom above measured ones, but those of Pt's alloys with Cr or Fe (CrPt₃, FePt, FePt₃ and Fe₃Pt) lay about as far below.", "r²SCAN can give a metal moments that are too large, or that the real one lacks, and can choose the wrong order."], "values": {"formation_energy_eV_per_atom": 0.057, "energy_above_hull_meV_per_atom": 57, "cohesive_energy_eV_per_atom": 4.68, "band_gap_eV": 0.0, "states_at_fermi_level_per_eV_per_atom": 1.11, "unenhanced_sommerfeld_coefficient_mJ_per_K2_per_mol_of_atoms": 2.62, "density_g_per_cm3": 9.49, "volume_Å3_per_atom": 11.31, "magnetic_order": "antiferromagnetic", "kind_of_order_is_decided_in_this_method": true, "net_moment_μB_per_formula_unit": 0.0, "dimensions_of_bonding": 3, "is_polar": false, "nearest_neighbours_Å": {"Ni–Ru": 2.49, "Cr–Ni": 2.5}, "neighbours": {"Cr": "10 Ni (2 at 2.50, 4 at 2.52 and 4 at 2.53 Å) and 2 Ru at 2.52 Å [cuboctahedron]", "Ni1": "3 Cr (1 at 2.50 and 2 at 2.52 Å), 7 Ni (1 at 2.50 and 6 at 2.52 Å) and 2 Ru at 2.52 Å [cuboctahedron]", "Ni2": "3 Ru (1 at 2.49 and 2 at 2.53 Å), 7 Ni (2 at 2.51, 4 at 2.52 and 1 at 2.53 Å) and 2 Cr at 2.53 Å [cuboctahedron]", "Ru": "10 Ni (2 at 2.49, 4 at 2.52 and 4 at 2.53 Å) and 2 Cr at 2.52 Å [cuboctahedron]"}, "lowest_mixture_of_other_formulas": [{"formula": "Ni", "share_of_atoms": 0.667}, {"formula": "Cr", "share_of_atoms": 0.167}, {"formula": "Ru", "share_of_atoms": 0.167}], "energy_above_that_mixture_meV_per_atom": 57}, "structure": {"cell": {"a": 4.382, "b": 7.511, "c": 4.381, "beta": 109.7}, "sites": [["Cr", "2a", 0, 0, 0], ["Ni", "4g", 0, 0.3333, 0], ["Ni", "4h", 0, 0.1682, 0.5], ["Ru", "2d", 0, 0.5, 0.5]], "relaxed_in": "r²SCAN", "before_relaxation": {"source": "a calculated one from the Alexandria database", "space_group": "C2/m", "cell": {"a": 4.434, "b": 7.541, "c": 4.417, "beta": 110.45}, "sites": [["Cr", "2a", 0, 0, 0], ["Ni", "4g", 0, 0.3322, 0], ["Ni", "4h", 0, 0.1658, 0.5], ["Ru", "2d", 0, 0.5, 0.5]]}}, "run_times": {"relaxation_and_ground_state": ["The learned potential PET-OMat, first guess at the structure, which DFT may not use (6 atoms): 12 s on 4 vCPUs (AMD EPYC).", "r²SCAN single point, 2 runs (6 atoms, spin-polarised): 42 s (135 k-points) and 2.1 min (9×9×9 k-mesh, light settings) on 4 vCPUs (AMD EPYC).", "r²SCAN relaxation, 3 runs (spin-polarised): from 19 s (6 atoms, 576 k-points, 7 steps) to 33 s (12 atoms, 315 k-points, 5 steps) on 16 vCPUs (AMD EPYC), summing to 78 s.", "r²SCAN single point, 4 runs (6 atoms, light settings): from 13 s (9×9×9 k-mesh) to 30 s (756 k-points, spin-polarised) on 4 vCPUs (AMD EPYC), summing to 95 s.", "r²SCAN single point, 12 runs (spin-polarised): from 10 s (6 atoms, 768 k-points, light settings) to 35 s (12 atoms, 720 k-points) on 16 vCPUs (AMD EPYC), summing to 3.8 min.", "r²SCAN single point with band energies, 2 runs (12 atoms, 720 k-points, bands at 417 k-points, spin-polarised): 52 to 66 s each on 16 vCPUs (AMD EPYC).", "Together these used 2.2 vCPU-hours."]}}